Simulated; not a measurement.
{"fragment": "Al(CH3)I2", "formula": "AlCH3I2", "face": "Al₃Ti(110)", "about": "Part of a network of reactions for the thermal atomic layer deposition of Al3Ti on itself. The slab was cut from the crystal at rev-vdW-DF2's lattice (a = 3.833, c = 8.610 Å), and is 8.1 Å thick, with its lowest 57% of atoms held and Al outermost. In rev-vdW-DF2 it had the lowest surface energy of 23 endings of 9 low-index faces that aren't polar, each in its smallest cell, at chemical potentials midway between those of the film's equilibria with its two neighbouring solids. In rev-vdW-DF2's tests of this slab with Cl, CO and an adatom, a finer k-mesh than the energies' moved an energy of adsorption by up to 0.03 eV (1.9%), a wider cell (where the site was the same) by 0.007 eV (0.5%), and more held layers by 0.07 eV (4.5%), where the percentages are of those energies' mean size.", "method": "Plane-wave PAW DFT. rev-vdW-DF2 made the structures and vibrations, from starts that learned potentials proposed, and r²SCAN+rVV10, optB88-vdW and RPBE are single points on those structures. optB88-vdW is close kin to rev-vdW-DF2, so their agreement shows little, and RPBE has no dispersion, so it binds large fragments too weakly. A star marks what is adsorbed. Each fragment is alone in its cell on a clean face, where a film that grows is crowded and rough. Energies are electronic, with no zero-point energy unless they say so. The slab is Al66Ti18, with its lowest 48 atoms held, in a cell of 1.40 nm² by 25 Å, with a dipole correction. Its k-mesh is 2×2 shifted for structures and 3×3 shifted for energies, which are extrapolated from a Gaussian smearing of 0.2 eV. Each energy had a search for lower electronic states. rev-vdW-DF2's also tested for a magnet, and the other methods have spin only where it found one. Free molecules and solids were relaxed in rev-vdW-DF2 too, in cells and meshes of their own, and each method has one cutoff for them and the slab. Atoms count as bonded within 1.22 times the sum of their covalent radii plus 0.1 Å, and hollows of different stacking aren't told apart. Wavenumbers are with the slab held still, so by the reduced mass the stretch of a bond to one of its atoms is too low, by up to about half where that atom is much the lighter.", "search": "The learned potential PET-MAD relaxed 112 starts, which were made by docking it at random sites. It then tried 64 changes to the lowest. Another learned potential relaxed 144 more starts. DFT relaxed 5 of the proposed structures.", "known_errors": ["Against 9 binding energies of H, O and small molecules on Ru, Rh and Ir, derived from measurements, the mean absolute error was 0.33 eV (29% of the mean size) in rev-vdW-DF2, 0.49 (43%) in r²SCAN+rVV10, 0.33 (29%) in optB88-vdW and 0.29 (25%) in RPBE. In rev-vdW-DF2, all of them were too strong. RPBE's error is mostly that of NH₃ and two alkanes, which it binds too weakly or not at all. In rev-vdW-DF2, 7 differences between them of over 0.2 eV (0.61 on average) were 25% off, and 100% had the right sign. So rev-vdW-DF2 missed our pass mark (0.2 eV and 25%, with differences under 50% off and 85% right in sign). Trends between faces are barely tested. No measured case had a halogen, a precursor or a large ligand, or was on Mo or a compound.", "In all 26 whole reactions that were checked against tabulated enthalpies (of metal halides, carbonyls and RuO₄), all four methods put the way from the gaseous precursor to the film too far uphill, by a mean 1.6 to 1.9 eV a molecule (47% to 57% of the mean size). Their spread doesn't show this error, and how it's shared among the steps is unknown.", "A random 75 early fragments were searched again, about three times as hard and from another seed. In rev-vdW-DF2 that found a state over 0.1 eV lower (3% of a mean formation energy) in 6 of them, by at most 0.8 eV. The larger ones among them had had about 50 to 65 starts on PET-MAD, where later ones have 112."], "first_starts_that_became_something_else_on_PET-MAD": {"Al(CH3)I* + I*": 27, "Al(CH3)* + 2 I*": 4}, "adsorption_energy_eV": {"reaction": "Al(CH3)I2(g) → Al(CH3)I2*", "rev-vdW-DF2": -2.01, "r²SCAN+rVV10": -2.09, "optB88-vdW": -1.99, "RPBE": -1.04, "range": "1.05 eV, 59% of their mean size (0.10 eV without RPBE)", "signs": "agree"}, "formation_energy_eV": {"reaction": "Al(solid) + CH4(g) + 2 HI(g) → Al(CH3)I2* + 1.5 H2(g)", "rev-vdW-DF2": -3.3, "r²SCAN+rVV10": -3.42, "optB88-vdW": -3.5, "RPBE": -2.28, "range": "1.22 eV, 39% of their mean size (0.20 eV without RPBE)", "signs": "agree"}, "desorption": {"about": "Whole, by detailed balance with an ideal gas, assuming that every collision sticks with no barrier, on 15 sites a nm². It may react sooner. The adsorbate's atoms vibrate harmonically on a rigid slab, with imaginary modes and those under 50 cm⁻¹ raised to that, which understates the entropy of what is loosely bound.", "°C": [200, 300, 400], "rev-vdW-DF2_zero_point_change_on_adsorbing_eV": 0.0, "free_energy_of_adsorption_at_10_Pa_eV": {"rev-vdW-DF2": [-0.65, -0.38, -0.11], "r²SCAN+rVV10": [-0.73, -0.46, -0.19], "optB88-vdW": [-0.63, -0.36, -0.09], "RPBE": [0.32, 0.59, 0.86]}, "log10_rate_constant_per_s": {"rev-vdW-DF2": [-3.2, 0.3, 2.8], "r²SCAN+rVV10": [-4.1, -0.4, 2.1], "optB88-vdW": [-3.0, 0.5, 2.9], "RPBE": [7.1, 8.8, 10.0], "range": [11.2, 9.2, 7.9], "range_without_RPBE": [1.1, 0.9, 0.8]}}, "in_rev-vdW-DF2": {"bonded": "Al to 4 Al and 1 Ti; I to 1 Al (×2)", "bonds_to_the_slab_Å": {"Al1–Ti(s)": [2.76], "Al1–Al(s)": [2.95, 2.96, 3.02, 3.03], "I6–Al(s)": [2.71], "I7–Al(s)": [2.71]}, "own_bonds_Å": {"Al1–C2": 1.99, "C2–H3": 1.1, "C2–H4": 1.1, "C2–H5": 1.1, "Al1–I6": 2.92, "Al1–I7": 2.92}, "bader_charge_e": -1.01, "bader_charges_e": {"Al1": 1.12, "C2": -0.7, "H3": 0.01, "H4": -0.01, "H5": -0.01, "I6": -0.71, "I7": -0.71}, "work_function_eV": {"clean": 4.3, "with_it": 4.67}, "d_band_centre_of_the_bonded_atoms_when_clean_eV": 1.23, "largest_move_of_a_slab_atom_Å": 0.12, "wavenumbers_cm-1": "10 24 31 52 72 93 100 135 137 153 187 191 588 635 651 1163 1383 1385 2920 2989 3014", "structure_Å": "Al1 0.00 0.00 1.52; C2 -1.42 0.12 2.90; H3 -1.00 -0.06 3.90; H4 -1.90 1.11 2.90; H5 -2.21 -0.63 2.73; I6 1.47 -2.17 2.82; I7 1.67 2.02 2.81; Ti(s) 0.17 -0.01 -1.24; Al(s) -1.21 -2.18 -0.07; Al(s) 1.57 2.16 0.11; Al(s) 1.57 -2.17 0.11; Al(s) -1.20 2.17 -0.07"}, "doubts": ["Some of these results are doubtful; see the notes after them."], "notes_on_the_results": {"doubts": ["In DFT 1 of its 5 starts didn't stay whole, and the lowest of those became Al(CH3)I* + I*, so this minimum may be a high and short-lived one, whose energy is no guide to how strongly the face binds it."]}, "run_times": ["a search for a fragment's poses with the learned potential PET-MAD (91 atoms): 593 s on 16 vCPUs (Intel Xeon).", "relaxations with a learned potential, and not DFT (91 atoms): 17 s on one shared H100.", "rev-vdW-DF2 relaxation of a slab, 6 runs (84 to 91 atoms): 22 to 283 s each on 16 vCPUs (AMD EPYC, Intel Xeon).", "rev-vdW-DF2 single point on a slab, with a search for lower electronic states, 3 runs (84 to 91 atoms): 16 to 228 s each on 16 vCPUs (AMD EPYC).", "r²SCAN+rVV10 single point on a slab, with a search for lower electronic states, 2 runs (84 to 91 atoms): 87 to 97 s each on 16 vCPUs (AMD EPYC).", "optB88-vdW single point on a slab, with a search for lower electronic states, 2 runs (84 to 91 atoms): 23 to 66 s each on 16 vCPUs (AMD EPYC, Intel Xeon).", "RPBE single point on a slab, with a search for lower electronic states, 2 runs (84 to 91 atoms): 21 to 29 s each on 16 vCPUs (AMD EPYC).", "rev-vdW-DF2 force constants of an adsorbate by finite differences in the DFT code, 2 runs (91 atoms): 295 to 457 s each on 16 vCPUs (Intel Xeon)."]}